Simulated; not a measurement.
{"material": "amorphous Hf₇₁Ti₂₉ oxide", "nominal_atomic_percent": {"Hf": 23.67, "O": 66.67, "Ti": 9.67}, "how_its_cells_were_made": "The learned potential PET-MAD-S 1.6 cooled 6 melts of about 102 atoms (starting temperature 4100 to 4400 K) at 90 to 97 K/ps, with its pressure corrected to DFT's, to 45% of their starting temperature, and then to 300 K in a few ps. VASP, in r²SCAN+rVV10 without spin, then relaxed each glass's atoms and volume at 0 K. Springs kept the hot anions from pairing. So fast a quench leaves more disorder than a real glass has, and the composition may really crystallise or unmix.", "cell": "Number 2 of 6. One cell's values scatter about the glass's.", "atoms_in_the_cell": {"Hf": 24, "O": 68, "Ti": 10}, "structure": {"method": "A learned potential's quench, last relaxed in r²SCAN+rVV10 by our DFT code.", "cubic_cell_side_angstrom": 10.538, "positions_angstrom": {"Hf": [[8.06, 5.32, 3.4], [4.31, 0.85, 9.97], [0.52, 3.22, 8.16], [1.72, 6.4, 0.35], [6.41, 2.27, 5.47], [1.82, 1.17, 4.11], [7.38, 0.15, 0.57], [1.3, 4.46, 3.22], [3.04, 3.59, 6.21], [4.44, 4.14, 9.51], [9.54, 3.1, 5.25], [5.12, 7.84, 10.1], [5.5, 5.63, 5.61], [8.19, 4.89, 8.12], [0.53, 10.27, 10.07], [8.97, 3.12, 0.52], [7.96, 8.43, 8.09], [5.19, 9.31, 6.59], [2.64, 9.18, 1.76], [9.57, 0.1, 6.17], [5.26, 0.03, 2.86], [7.51, 8.52, 4.17], [2.79, 7.51, 4.98], [9.18, 7.87, 0.48]], "O": [[9.9, 4.11, 9.52], [8.09, 1.72, 9.93], [4.61, 7.38, 6.02], [1.24, 9.94, 8.16], [5.49, 1.45, 1.25], [5.72, 9.61, 4.54], [3.25, 1.58, 5.52], [9.37, 10.16, 0.62], [9.03, 6.97, 4.2], [8.12, 6.38, 1.45], [3.26, 2.6, 0.12], [6.15, 0.14, 9.53], [9.73, 8.53, 6.74], [1.62, 4.62, 7.26], [7.39, 8.66, 10.42], [9.45, 8.64, 2.35], [3.28, 9.46, 5.87], [4.99, 4.58, 3.3], [4.08, 4.95, 7.66], [2.66, 5.33, 1.96], [1.78, 7.33, 6.75], [3.35, 7.41, 0.84], [5.22, 2.4, 8.94], [0.5, 1.8, 10.01], [7.64, 4.02, 1.85], [3.53, 7.47, 8.88], [1.38, 3.24, 4.87], [0.5, 3.4, 1.5], [1.2, 6.25, 4.19], [2.6, 4.99, 9.73], [8.33, 10.53, 7.86], [2.35, 2.2, 7.77], [7.35, 2.97, 7.45], [7.26, 8.64, 6.16], [6.53, 6.59, 4.07], [5.05, 3.62, 5.88], [10.34, 1.51, 3.96], [1.04, 8.51, 0.58], [0.93, 0.51, 2.03], [8.27, 1.5, 5.36], [9.66, 4.35, 6.86], [5.94, 8.41, 8.3], [6.0, 0.76, 6.76], [3.27, 0.05, 3.09], [3.34, 5.43, 5.11], [1.08, 0.09, 5.68], [8.51, 6.69, 9.06], [5.63, 5.88, 9.66], [4.65, 9.57, 0.94], [2.77, 2.69, 2.7], [1.47, 8.65, 3.49], [9.07, 9.85, 4.37], [0.92, 6.73, 9.02], [5.5, 1.91, 3.67], [3.88, 7.73, 3.24], [8.57, 1.5, 1.95], [7.58, 3.94, 4.82], [10.25, 1.9, 6.91], [7.12, 9.8, 2.43], [0.17, 6.36, 1.69], [7.49, 4.2, 9.93], [5.7, 6.85, 1.38], [9.84, 8.76, 9.23], [3.91, 10.43, 8.16], [9.85, 4.39, 3.66], [2.47, 0.16, 0.2], [5.14, 4.25, 0.92], [6.94, 5.82, 6.94]], "Ti": [[4.32, 6.21, 2.37], [1.7, 2.09, 0.97], [4.67, 3.05, 2.31], [2.62, 6.14, 8.04], [2.57, 0.39, 6.94], [0.06, 7.43, 3.27], [0.56, 8.2, 7.84], [9.6, 0.2, 2.68], [6.77, 5.34, 0.63], [6.99, 1.41, 8.3]]}}, "density": {"method": "The volume that VASP's r²SCAN+rVV10 gave after the learned potential's quench.", "known_error": "It was 4% from the measured density (root mean square) in 45 oxide glasses and dense films.", "g_per_cm3": 8.3}, "thermal_conductivity": {"method": "Calculated by the harmonic theory of Allen and Feldman, in r²SCAN+rVV10 without spin, by our plane-wave PAW DFT code. That relaxed the cell's atoms again at its volume, to 0.003 eV/Å, and found its force constants by perturbation theory, at 500 eV and Γ. They were interpolated to 4×4×4 wavevectors, with the long-ranged forces of the Born charges. A mode's diffusivity sums its couplings to the others by the heat flux, and we gave that sum's delta function a Gaussian's standard deviation of 1.2 meV, which is four spacings of the lower half of the modes. The modes have Bose–Einstein statistics, and the structure is frozen at every temperature. Anharmonicity, the long free paths of sound waves, any electrons' heat and a film's interfaces are left out.", "known_error": "It usually reads low, and it failed its check on films. For about 55 bulk oxide glasses at room temperature, it gave a median 0.8 of the measured value, and 0.65 to 1.1 for eight in ten. About a quarter of those were measured as diffusivities, which we multiplied by our own heat capacities. For 19 oxide and nitride films the median was 0.8 too, but that range was 0.5 to 1.6, and it predicted the changes between one laboratory's films no better than assuming none. In–Zn and In–Ga–Zn oxides read 0.45 to 0.75, and no oxide of Hf or Zr could be checked. Other temperatures are nearly unchecked, and the cold values can be much lower still, as Si₃N₄'s was at 100 K.", "at_300_k_w_per_m_k": 0.902, "along_x_y_and_z_at_300_k_w_per_m_k": [0.921, 0.931, 0.854], "by_temperature_w_per_m_k": {"100 K": 0.403, "150 K": 0.581, "200 K": 0.721, "250 K": 0.826, "300 K": 0.902, "400 K": 0.999, "500 K": 1.05, "600 K": 1.09}}, "dielectric_response": {"method": "Perturbation theory in r²SCAN+rVV10 by our DFT code, on a shifted 2×2×2 mesh, with the ions' part from the harmonic modes at Γ. One soft mode can dominate that part in a cell.", "known_error": "These weren't themselves checked against measurements. In 356 oxide cells both constants were a median 2% above those of a method in VASP, whose static constant erred by about 25% against measured oxides. That one was 1.6 to 1.8 times too high for five of nine films with much La or Zr, and only 0.4 to 0.6 of the four highest measured constants, those of Nb₂O₅, SrTa₂O₆, LaLuO₃ and a bismuth borate.", "electronic_dielectric_constant": 4.93, "static_dielectric_constant": 24.1, "mean_born_charges_e": {"Hf": 5.19, "O": -2.56, "Ti": 4.95}}, "run_times": ["r²SCAN+rVV10 relaxation, perturbation theory with a field and Allen–Feldman sums in our DFT code (102 atoms): 904 s on 16 vCPUs (AMD EPYC)."]}